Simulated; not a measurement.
{"formula": "Ag3HfF7", "space_group": "Cm", "property": "second-order optical susceptibility", "method": {"name": "r²SCAN perturbation theory to third order, for the electrons at low frequency with the ions held", "program": "The DFT code, with our own scripts for the figures over directions", "known_error": "In our tests on 17 crystals with gaps over 1.5 eV in r²SCAN, a main entry was typically 15% from the one measured with infrared light and at worst 3 times it, in NaNO₂, and small entries were far rougher."}, "notes": ["The response has local fields but no excitons, and keeps r²SCAN's own gap, which is about 2.0 eV on its k-mesh, though a mesh can miss the band edges.", "d is half of χ⁽²⁾, in Voigt's notation with x along a, y along b and z normal to both. Symmetry, and Kleinman's at low frequency, gives the entries that aren't listed, and all change sign in the inverted crystal.", "A powder's d is Kurtz and Perry's root mean square over orientations, which ignores phase matching. The largest d is a size, without its sign.", "Miller's ratio is the powder's d over the cube of the mean linear susceptibility.", "The values leave out spin–orbit coupling.", "The remaining notes are on the crystal's structure and ground state.", "r²SCAN puts Cu's and Ag's filled d levels too high, so such a compound's gap is typically 1 to 2 eV too narrow, and can close."], "caution": "Some of these results are doubtful; see the notes after them.", "values": {"powder_d_pm_per_V": 1.4, "largest_d_with_pump_and_harmonic_polarised_alike_pm_per_V": 2.94, "light_polarised_for_that_d": "at θ = 17° from z and φ = 180° from x", "d_pm_per_V": {"d33": -2.52, "d13": 0.92, "d11": 0.59, "d32": -0.55, "d12": 0.17, "d31": 0.06}, "refractive_indices_for_light_polarised": {"at θ = 61° from z and φ = 0° from x": 1.686, "along b": 1.71, "along c": 1.723}, "miller_ratio_pm_per_V": 0.2}, "structure": {"cell": {"a": 7.723, "b": 7.587, "c": 6.26, "beta": 119.99}, "sites": [["Ag", "2a", 0, 0, 0], ["Ag", "4b", 0.0086, 0.2142, 0.6043], ["Hf", "2a", 0.5547, 0, 0.1056], ["F", "2a", 0.3402, 0, 0.2049], ["F", "2a", 0.6288, 0, 0.8291], ["F", "2a", 0.8664, 0, 0.2779], ["F", "4b", 0.1432, 0.2883, 0.3343], ["F", "4b", 0.364, 0.1878, 0.8619]], "relaxed_in": "r²SCAN", "starting_structure": "a calculated one from the Alexandria database"}, "ground_state": {"method": "r²SCAN", "program": "dft", "energy_above_hull_meV_per_atom": 14, "magnetic_order": "none"}, "notes_on_the_results": {"notes": ["A polar vibration, at 20 cm⁻¹, is too near zero to tell whether the crystal would distort.", "The remaining notes are on the crystal's structure and ground state.", "In a separate calculation of its elastic constants at 0 K, a strain lowered the structure's energy, so it came out mechanically unstable. These values are for it undistorted."]}, "run_times": {"this_property": ["r²SCAN DFPT Raman tensors and χ⁽²⁾ with their ground state (11 atoms, 100 k-points, further k-points of its own for the field's response): 3.1 min on 16 vCPUs (Intel Xeon)."]}}